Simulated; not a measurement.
{"material": "amorphous SiO₂/largely crystalline HfO₂ with an oxide layer of 50% In and 50% Na", "family": "dipole layers between amorphous silica and largely crystalline hafnia", "design": {"dopant": "Na", "codopant": "In", "share": 50}, "added_cations_1e14_per_cm2": {"In": 3.63, "Na": 3.63}, "method": "Learned potentials made this structure. NEP89 quenched the two films, and PET-MAD relaxed them, and then, with every mass set to 25 u, melted the middle of the stack at 5000 K, held it at 3200 K for 4.5 ps, cooled it to 1400 K in 9 ps and then to 100 K, and relaxed it. r²SCAN at 500 eV (PAW, Γ point, dipole correction) then relaxed it for up to 12 steps, towards 0.12 eV/Å. Atoms tagged 0 stayed where the potentials put them, and those tagged 2 moved as one body. The undoped stacks' and crystalline oxides' values were calculated beforehand in the DFT code, with the same PAW files. A threshold shift is the vacuum step of a blank, which is the same stack with a layer of HfO₂, less this stack's.", "check_against_measurements": "This method missed its check: for six elements, differences between mean shifts were 0.32 V off, where 0.25 was allowed and predicting no change gives 0.44. That supports a large change's direction, and not its size. The other quantities are unchecked. No measured shift was compared for In. No measured shift was compared for Na.", "limits": "There is no silicon channel, gate metal or fixed charge, and the layer was put at the interface by hand. The potentials have no explicit long-range electrostatics. PET-MAD's energies favour large dipoles more than r²SCAN's do, so it probably exaggerates differences between layers. The slab's free faces can set its gap. The melt's height is fixed by an assumed volume for each oxide, which the added thickness mostly repeats.", "note": "This is one small glass. Its step scatters from glass to glass by 0.6 to 1.2 V, depending on the layer, so only the mean of many is a prediction. A state's shares are as the DFT code divides it among the atoms, and another division would give other shares.", "zero_of_the_shifts": "The blank only adds HfO₂ to HfO₂, which should shift nothing, yet its vacuum step lies 0.26 ± 0.05 V from that of the stack with no layer, for an unknown cause. So the zero of these shifts is unsure by about that much, and those from the blank were mostly more negative than the measured ones.", "threshold_shift_of_all_cells_V": {"mean": -0.918, "standard_error": 0.085, "cells": 128, "mean_from_the_stack_with_no_layer": -0.653}, "r2SCAN": {"vacuum_step_hafnia_less_silica_eV": 1.777, "slab_gap_eV": 2.554, "highest_filled_state_shares": {"O": 0.95, "Si": 0.0, "Hf": 0.04, "In": 0.0, "Na": 0.0}, "lowest_empty_state_shares": {"O": 0.67, "Si": 0.22, "Hf": 0.0, "In": 0.01, "Na": 0.1}, "threshold_shift_V": -3.422, "largest_force_left_eV_per_angstrom": 0.086, "dopants": {"In": {"effective_coordination_number": 5.52, "oxygen_bond_angstrom": 2.172, "share_of_its_oxygens_on_Si": 0.15, "share_of_its_oxygens_on_Hf": 0.85}, "Na": {"effective_coordination_number": 3.29, "oxygen_bond_angstrom": 2.283, "share_of_its_oxygens_on_Si": 0.62, "share_of_its_oxygens_on_Hf": 0.31}}, "Si_O_Si_bridges": 45, "oxygens_on_one_Si": 6, "O_O_bonds": 0}, "structure_from_the_learned_potentials": {"cell_angstrom": [10.5, 10.5, 28.0], "elements": "O Si Si O O Si Si O O Si O O Si O O O O O Si O O O O O O O O O Si O O Si O O O Si Si O O O Si O O O Si O O Si O O Si Si Si O Si O O O O Si O O Si Si Si O Si Si O O O O O O Hf O Hf Hf O O O O Hf Hf O Hf O O O O O O Hf Hf O O Hf Hf O O Hf O O Hf Hf O O O O Hf Hf O O Hf O O Hf O O O O O Hf O O Hf O Hf O Hf O O O O Hf O O O Hf O O O O Hf O In In O Na In O O O O O Na Na Na O In", "tags": "0111010000010110100011110101010100000000111101111010001110010101110110011122112221212211122212112211221222211112112111221212121112222212112211211111111111111111", "positions_angstrom": [[0.079, 10.281, 7.422], [4.876, 3.654, 13.678], [7.158, 5.802, 10.549], [1.226, 3.547, 9.566], [1.404, 2.57, 7.218], [7.212, 3.591, 8.735], [5.028, 10.358, 6.786], [2.867, 2.865, 5.108], [10.083, 4.404, 7.442], [9.795, 4.608, 5.83], [2.537, 8.238, 8.19], [8.651, 3.105, 9.296], [1.362, 2.436, 5.597], [7.802, 1.92, 11.479], [4.315, 0.099, 10.886], [9.0, 10.304, 5.263], [8.106, 7.108, 10.46], [5.268, 10.115, 8.365], [1.043, 3.939, 8.018], [8.203, 4.44, 5.479], [8.691, 9.122, 8.95], [5.733, 6.19, 11.149], [10.236, 2.778, 11.529], [0.746, 8.971, 9.921], [4.459, 1.349, 6.483], [1.266, 10.04, 12.402], [0.972, 0.906, 5.206], [4.633, 8.089, 9.815], [0.024, 10.211, 5.784], [1.279, 4.843, 11.866], [4.045, 9.175, 6.253], [6.72, 3.118, 11.347], [6.815, 3.069, 7.262], [0.403, 8.743, 5.263], [2.076, 5.134, 7.623], [9.358, 0.05, 8.474], [3.682, 5.298, 7.845], [0.218, 3.483, 5.07], [10.279, 6.094, 5.38], [7.656, 1.917, 5.143], [4.348, 6.667, 10.484], [0.698, 7.485, 12.154], [7.592, 4.518, 11.445], [2.38, 2.376, 11.737], [0.621, 7.326, 6.003], [4.011, 5.468, 9.407], [4.718, 0.103, 14.472], [5.162, 9.638, 9.978], [6.707, 9.434, 10.59], [2.228, 7.192, 5.793], [0.423, 9.026, 11.555], [4.264, 2.882, 5.954], [7.805, 0.562, 6.008], [8.265, 0.832, 7.553], [9.132, 2.165, 10.556], [6.118, 3.023, 9.8], [7.173, 5.239, 8.956], [6.435, 10.212, 6.004], [4.238, 3.925, 7.211], [1.565, 6.347, 11.394], [4.31, 6.599, 7.092], [1.178, 6.46, 9.796], [3.308, 7.849, 6.802], [1.239, 3.34, 11.219], [1.157, 7.806, 8.893], [9.728, 0.867, 9.798], [7.058, 3.302, 5.691], [8.154, 8.767, 10.486], [3.136, 6.724, 11.532], [5.545, 3.432, 5.074], [0.199, 7.421, 7.588], [5.404, 3.101, 12.22], [6.66, 7.313, 14.811], [6.748, 3.805, 19.108], [4.048, 3.771, 21.404], [0.166, 3.774, 22.879], [5.554, 9.107, 18.813], [5.487, 5.885, 15.413], [5.463, 5.526, 20.922], [2.934, 5.521, 21.116], [2.608, 0.27, 22.927], [9.41, 9.025, 17.256], [6.712, 2.02, 22.505], [2.986, 7.311, 17.433], [8.185, 5.522, 21.117], [6.712, 9.02, 22.505], [6.134, 3.547, 14.763], [6.892, 8.826, 17.239], [1.915, 0.409, 14.949], [7.857, 7.27, 22.929], [5.417, 3.774, 22.877], [5.461, 2.024, 20.919], [2.926, 3.768, 17.677], [1.463, 9.019, 22.506], [3.916, 2.498, 14.24], [9.591, 3.73, 19.267], [1.462, 5.52, 22.507], [4.049, 7.271, 21.406], [9.512, 7.286, 19.258], [1.914, 5.511, 17.236], [1.462, 2.02, 22.505], [0.167, 0.274, 22.878], [4.46, 5.175, 17.165], [9.3, 3.771, 21.405], [9.299, 7.273, 21.405], [0.166, 7.276, 22.881], [0.212, 2.025, 20.921], [9.474, 1.918, 17.161], [9.55, 0.284, 19.233], [8.218, 7.256, 17.678], [5.699, 5.482, 18.803], [2.935, 9.02, 21.117], [4.398, 0.318, 19.356], [0.436, 5.542, 18.793], [7.858, 0.27, 22.927], [1.681, 2.316, 17.086], [8.168, 0.251, 17.378], [4.237, 3.69, 19.262], [2.607, 7.268, 22.929], [2.934, 2.023, 21.116], [9.503, 5.562, 17.316], [8.184, 9.022, 21.117], [5.627, 1.683, 15.53], [2.608, 3.77, 22.93], [1.518, 7.296, 19.014], [9.298, 0.272, 21.404], [4.333, 1.959, 17.106], [5.611, 2.002, 18.831], [6.843, 0.294, 18.875], [4.048, 0.272, 21.404], [5.416, 0.275, 22.878], [0.213, 5.526, 20.922], [8.184, 2.022, 21.115], [5.416, 7.274, 22.88], [0.414, 9.039, 18.694], [0.213, 9.024, 20.921], [1.56, 3.794, 19.129], [6.891, 2.203, 17.149], [6.713, 5.52, 22.506], [5.463, 9.024, 20.922], [4.269, 7.283, 19.086], [6.943, 5.631, 17.038], [7.858, 3.77, 22.929], [0.366, 1.994, 18.741], [7.112, 0.28, 15.578], [8.262, 3.803, 17.609], [5.654, 9.001, 15.408], [1.527, 0.255, 18.663], [8.477, 6.939, 8.01], [2.958, 0.77, 13.198], [4.468, 5.177, 13.77], [1.664, 8.737, 16.949], [9.265, 9.196, 11.575], [4.08, 7.281, 15.67], [4.286, 9.33, 17.22], [3.945, 2.124, 10.126], [0.379, 1.975, 15.308], [1.203, 8.808, 14.673], [6.82, 7.191, 19.122], [2.711, 0.282, 16.873]]}, "structure_after_r2SCAN": {"cell_angstrom": [10.5, 10.5, 28.0], "elements": "O Si Si O O Si Si O O Si O O Si O O O O O Si O O O O O O O O O Si O O Si O O O Si Si O O O Si O O O Si O O Si O O Si Si Si O Si O O O O Si O O Si Si Si O Si Si O O O O O O Hf O Hf Hf O O O O Hf Hf O Hf O O O O O O Hf Hf O O Hf Hf O O Hf O O Hf Hf O O O O Hf Hf O O Hf O O Hf O O O O O Hf O O Hf O Hf O Hf O O O O Hf O O O Hf O O O O Hf O In In O Na In O O O O O Na Na Na O In", "tags": "0111010000010110100011110101010100000000111101111010001110010101110110011122112221212211122212112211221222211112112111221212121112222212112211211111111111111111", "positions_angstrom": [[0.079, 10.281, 7.422], [4.578, 3.684, 13.636], [7.079, 5.786, 10.553], [1.148, 3.583, 9.566], [1.404, 2.57, 7.218], [7.111, 3.575, 8.76], [5.028, 10.358, 6.786], [2.867, 2.865, 5.108], [10.083, 4.404, 7.442], [9.795, 4.608, 5.83], [2.537, 8.238, 8.19], [8.558, 3.09, 9.279], [1.362, 2.436, 5.597], [7.695, 1.906, 11.47], [4.215, -0.032, 10.812], [9.0, 10.304, 5.263], [8.054, 7.07, 10.394], [5.268, 10.115, 8.365], [1.043, 3.939, 8.018], [8.203, 4.44, 5.479], [8.668, 9.118, 8.914], [5.677, 6.2, 11.186], [10.073, 2.901, 11.503], [0.679, 8.997, 9.881], [4.459, 1.349, 6.483], [1.015, 10.202, 12.28], [0.972, 0.906, 5.206], [4.674, 8.008, 9.687], [0.024, 10.211, 5.784], [1.205, 4.906, 11.854], [4.045, 9.175, 6.253], [6.599, 3.103, 11.377], [6.815, 3.069, 7.262], [0.403, 8.743, 5.263], [2.076, 5.134, 7.623], [9.358, 0.05, 8.474], [3.682, 5.298, 7.845], [0.218, 3.483, 5.07], [10.279, 6.094, 5.38], [7.656, 1.917, 5.143], [4.315, 6.664, 10.467], [0.639, 7.541, 12.107], [7.49, 4.497, 11.449], [2.149, 2.373, 11.763], [0.621, 7.326, 6.003], [3.987, 5.442, 9.41], [3.924, 0.148, 14.56], [5.12, 9.578, 9.935], [6.658, 9.396, 10.549], [2.228, 7.192, 5.793], [0.315, 9.051, 11.52], [4.264, 2.882, 5.954], [7.805, 0.562, 6.008], [8.265, 0.832, 7.553], [9.025, 2.172, 10.554], [6.015, 3.004, 9.815], [7.07, 5.219, 8.961], [6.435, 10.212, 6.004], [4.238, 3.925, 7.211], [1.518, 6.402, 11.386], [4.31, 6.599, 7.092], [1.144, 6.48, 9.778], [3.308, 7.849, 6.802], [1.099, 3.404, 11.222], [1.146, 7.827, 8.891], [9.67, 0.883, 9.807], [7.058, 3.302, 5.691], [8.09, 8.733, 10.428], [3.084, 6.8, 11.477], [5.545, 3.432, 5.074], [0.199, 7.421, 7.588], [5.283, 3.087, 12.248], [6.015, 7.389, 15.106], [5.832, 3.856, 19.129], [3.08, 3.846, 21.402], [-0.802, 3.849, 22.877], [4.645, 9.18, 18.848], [4.742, 5.932, 15.474], [4.496, 5.601, 20.92], [1.966, 5.596, 21.114], [1.64, 0.345, 22.925], [8.58, 9.11, 17.175], [5.744, 2.095, 22.503], [2.094, 7.429, 17.42], [7.217, 5.596, 21.115], [5.745, 9.095, 22.503], [5.676, 3.534, 14.844], [6.057, 8.988, 17.346], [1.021, 0.606, 15.034], [6.889, 7.345, 22.926], [4.449, 3.849, 22.875], [4.493, 2.099, 20.917], [2.038, 3.876, 17.687], [0.495, 9.094, 22.504], [3.488, 2.605, 14.116], [8.663, 3.823, 19.266], [0.495, 5.595, 22.505], [3.081, 7.346, 21.404], [8.579, 7.392, 19.226], [1.064, 5.618, 17.23], [0.494, 2.095, 22.503], [-0.801, 0.349, 22.876], [3.653, 5.121, 17.098], [8.332, 3.846, 21.403], [8.331, 7.348, 21.403], [-0.802, 7.351, 22.879], [-0.756, 2.1, 20.919], [8.618, 2.005, 17.174], [8.6, 0.344, 19.217], [7.307, 7.327, 17.632], [4.789, 5.515, 18.827], [1.967, 9.095, 21.115], [3.426, 0.388, 19.323], [-0.468, 5.644, 18.794], [6.89, 0.345, 22.925], [0.828, 2.404, 17.125], [7.294, 0.332, 17.497], [3.307, 3.773, 19.266], [1.639, 7.343, 22.927], [1.966, 2.098, 21.114], [8.649, 5.656, 17.288], [7.216, 9.097, 21.115], [4.898, 1.735, 15.584], [1.641, 3.845, 22.928], [0.614, 7.39, 19.0], [8.33, 0.347, 21.402], [3.487, 2.017, 17.075], [4.69, 2.061, 18.866], [5.905, 0.374, 18.963], [3.08, 0.347, 21.402], [4.448, 0.35, 22.875], [-0.754, 5.601, 20.92], [7.217, 2.097, 21.113], [4.448, 7.349, 22.878], [-0.504, 9.116, 18.719], [-0.755, 9.099, 20.919], [0.636, 3.905, 19.122], [6.055, 2.207, 17.238], [5.745, 5.595, 22.504], [4.495, 9.099, 20.92], [3.341, 7.338, 19.06], [6.104, 5.625, 17.082], [6.891, 3.845, 22.927], [-0.526, 2.107, 18.764], [6.325, 0.319, 15.585], [7.373, 3.875, 17.621], [4.854, 9.053, 15.498], [0.583, 0.352, 18.702], [8.564, 6.8, 8.1], [2.284, 0.88, 13.453], [4.169, 5.212, 13.617], [0.811, 8.878, 16.99], [9.163, 9.157, 11.538], [3.318, 7.291, 15.69], [3.423, 9.373, 17.209], [3.859, 2.025, 10.428], [-0.51, 2.202, 15.384], [-0.437, 9.311, 15.228], [5.89, 7.233, 19.067], [1.877, 0.395, 16.98]]}, "run_times": ["melt and quench of 2 cells with the learned potential PET-MAD, 64 runs (160 atoms): 1,886 to 6,805 s each on 4 vCPUs (AMD EPYC, Intel Xeon).", "r²SCAN relaxation, 128 runs (160 atoms): 115 to 591 s each on 16 vCPUs (AMD EPYC, Intel Xeon).", "HSE06 single point, 4 runs (160 atoms): 429 to 851 s each on 16 vCPUs (AMD EPYC, Intel Xeon)."]}